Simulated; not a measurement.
{"formula": "Zr2Al4C5", "space_group": "R-3m", "property": "Seebeck coefficient against doping and temperature", "of": {"carriers": "electrons"}, "method": {"name": "Boltzmann equation at a constant relaxation time, on r²SCAN's bands with spin–orbit coupling", "program": "The DFT code and BoltzTraP2 26.3.1", "known_error": "In our tests on six undoped semimetals at 300 K, it had the wrong sign in four, and missed the measured coefficients by 9 to 177 μV/K. In later tests with the DFT code on ScAs and WSi₂, whose bands overlap by over 1 eV, it had the right signs, and missed their small coefficients by up to 7 μV/K. Our only test on a doped crystal whose bands overlap by over 0.1 eV in r²SCAN was Cu₃SbSe₄, which is really a semiconductor, and there it missed measured coefficients by up to 340 μV/K."}, "notes": ["Each mass is that of one parabolic band with as many electrons and the same conductivity or Seebeck coefficient. Those are of the electrons alone, and count the undoped crystal's own among them.", "The values without an axis are for grains of all orientations side by side.", "While one sign of carrier conducts, the coefficient depends on how the relaxation time changes with energy, and not on its length. The second set of values has scattering in proportion to the density of states, which in doped crystals missed measurements by more, nearly always falling short, and sometimes had the wrong sign. Among undoped semimetals it had the measured sign in CoSi, NbP, NbAs, TaAs and ScAs, but on r²SCAN's bands not in Fe₂VAl.", "Doping only moves the Fermi level in the static crystal's bands, which is crude at 10²¹ per cm³. Phonon drag and polarons are left out, and whether the crystal can be so doped or so heated isn't calculated.", "The remaining notes are on the crystal's structure and ground state.", "A measured crystal that otherwise matches it is reported with a distortion to a lower symmetry, which the calculated one lacks."], "caution": "Some of these results are doubtful; see the notes after them.", "structure": {"cell": {"a": 3.343, "c": 41.014}, "sites": [["Zr", "6c", 0, 0, 0.3665], ["Al", "6c", 0, 0, 0.0891], ["Al", "6c", 0, 0, 0.1891], ["C", "3a", 0, 0, 0], ["C", "6c", 0, 0, 0.1363], ["C", "6c", 0, 0, 0.2662]], "relaxed_in": "r²SCAN", "starting_structure": "a measured one from the Crystallography Open Database"}, "values": {"net_doping_per_cm3": [1e+18, 1e+19, 1e+20, 1e+21], "seebeck_coefficient_microvolt_per_K": {"300 K": [-3, -3, -3, -4], "600 K": [-5, -5, -5, -7], "900 K": [-7, -7, -7, -11]}, "seebeck_coefficient_with_scattering_by_density_of_states_microvolt_per_K": {"300 K": [-18, -18, -21, -38], "600 K": [-44, -44, -46, -55], "900 K": [-59, -59, -60, -64]}, "seebeck_coefficient_by_axis_microvolt_per_K": {"a": {"300 K": [-3, -3, -3, -4], "600 K": [-6, -6, -6, -9], "900 K": [-8, -8, -9, -14]}, "c": {"300 K": [-12, -12, -12, 5], "600 K": [1, 1, 1, 18], "900 K": [19, 19, 19, 33]}}, "conductivity_over_relaxation_time_1e18_per_ohm_m_s": {"300 K": [110, 110, 110, 120], "600 K": [110, 110, 110, 120], "900 K": [110, 110, 110, 120]}, "conductivity_over_relaxation_time_by_axis_1e18_per_ohm_m_s": {"a": {"300 K": [150, 150, 150, 160], "600 K": [160, 160, 160, 160], "900 K": [160, 160, 160, 170]}, "c": {"300 K": [24, 24, 24, 26], "600 K": [24, 24, 24, 23], "900 K": [23, 23, 23, 21]}}, "undoped_seebeck_coefficient_microvolt_per_K": {"300 K": -3, "600 K": -5, "900 K": -7}, "undoped_seebeck_coefficient_with_scattering_by_density_of_states_microvolt_per_K": {"300 K": -18, "600 K": -44, "900 K": -59}, "undoped_seebeck_coefficient_by_axis_microvolt_per_K": {"a": {"300 K": -3, "600 K": -6, "900 K": -8}, "c": {"300 K": -12, "600 K": 0, "900 K": 19}}, "undoped_conductivity_over_relaxation_time_1e18_per_ohm_m_s": {"300 K": 110, "600 K": 110, "900 K": 110}, "undoped_conductivity_over_relaxation_time_by_axis_1e18_per_ohm_m_s": {"a": {"300 K": 150, "600 K": 160, "900 K": 160}, "c": {"300 K": 24, "600 K": 24, "900 K": 23}}, "undoped_carriers_of_each_sign_per_cm3": {"300 K": 1.3e+21, "600 K": 1.3e+21, "900 K": 1.4e+21}, "fermi_level_above_the_conduction_band_bottom_eV": {"300 K": [0.43, 0.43, 0.44, 0.5], "600 K": [0.43, 0.43, 0.44, 0.51], "900 K": [0.44, 0.44, 0.45, 0.53]}, "conductivity_mass_in_electron_masses": {"300 K": [0.43, 0.43, 0.44, 0.47], "600 K": [0.44, 0.44, 0.45, 0.48], "900 K": [0.46, 0.46, 0.46, 0.5]}, "seebeck_mass_in_electron_masses": {"300 K": [0.66, 0.66, 0.66, 0.61], "600 K": [0.68, 0.68, 0.67, 0.62], "900 K": [0.69, 0.69, 0.68, 0.63]}, "highest_power_factor_over_relaxation_time_1e10_W_per_m_K2_s": {"300 K": 0.16, "600 K": 0.6, "900 K": 1.4}, "doping_at_that_power_factor_per_cm3": {"300 K": 6e+20, "600 K": 1e+21, "900 K": 1e+21}, "seebeck_coefficient_at_that_power_factor_microvolt_per_K": {"300 K": -4, "600 K": -7, "900 K": -11}, "overlap_of_these_bands_eV": 0.71}, "ground_state": {"method": "r²SCAN", "program": "dft", "energy_above_hull_meV_per_atom": 29, "magnetic_order": "none"}, "notes_on_the_results": {"notes": ["The undoped crystal's own electrons and holes change the coefficient by 10 μV/K or more up to 10²¹ per cm³ at 300 K, up to 10²¹ at 600 K and up to 10²¹ at 900 K, and the second set's often at heavier doping and lower temperature too. Those values hang on the overlap, and on giving electrons and holes the same relaxation time. r²SCAN can close a real gap. HSE06 gives these bands no gap.", "The bands have an overlap of 0.71 eV, against an overlap of 0.71 eV without spin–orbit coupling. A narrow gap or an overlap can change much with the method, and these results with it.", "Within 0.3 eV of their bottom, the conduction bands have minima at the zone-boundary point k = (0, 0.5, 1) (3 valleys). Here k is in the reciprocal axes of the conventional cell. Valleys with a barrier of under 15 meV between them count as one.", "BoltzTraP2 interpolated the bands from 711 k-points that symmetry leaves distinct, and misses further points in and around the overlap by about 2 meV.", "If the real crystal has a gap, even HSE06 may leave it too narrow or closed, since the structure was relaxed without one, which can move the bonds that set it.", "The undoped values hang on the overlap, and the coefficient above all on the assumption that electrons and holes have the same relaxation time.", "The highest power factor is sought among the dopings of 10¹⁷ to 10²¹ per cm³ that give the coefficient the carriers' own sign, and leave the Fermi level within 0.5 eV of the overlap. At 600 and 900 K it is still rising at one of those limits. At 300, 600 and 900 K its coefficient is under 100 μV/K in size, so the carriers' own conduction of heat would leave a poor thermoelectric.", "The remaining notes are on the crystal's structure and ground state.", "The crystal's relaxation began in space group R3m with 11 atoms in the primitive cell, and ended within 0.03 Å of the higher symmetry of space group R-3m."]}, "run_times": {"this_property": ["r²SCAN+SOC single point with band energies, 4 runs (11 atoms, 400 k-points): from 12 s (bands at 40 k-points) to 38 s (bands at 204 k-points) on 16 vCPUs (AMD EPYC), summing to 2.0 min.", "BoltzTraP2, band interpolation and Boltzmann transport (11 atoms, 9 bands, 711 irreducible k-points): 38 s on 4 vCPUs (AMD EPYC).", "BoltzTraP2, band interpolation and search for valleys (11 atoms, 9 bands, 711 irreducible k-points): 41 s on 4 vCPUs (AMD EPYC).", "Together these used 37 vCPU-minutes."]}}